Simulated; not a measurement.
{"formula": "BaRhF6", "space_group": "R-3", "property": "magnetic ordering temperature, exchange couplings and magnons", "method": {"name": "r²SCAN fit to collinear orders' energies, with a classical Monte Carlo", "program": "The DFT code and UppASD 6.0.2", "known_error": "On insulators in our tests, it came within a quarter of the measured ordering temperature for 8 of 17, and was mostly too high."}, "notes": ["These values belong to the calculated collinear order, which may well not be the real one, and another order would have others.", "The couplings are from the energies of collinear orders, with the relaxed crystal held. 14 runs were made, in cells of up to 32 atoms. The k-meshes have 40 to 98 points.", "The Curie–Weiss temperature is much rougher than an ordering temperature, and can have the wrong sign where couplings compete.", "A coupling's neighbours are the number of such pairs that an atom of its first site has, on average.", "With the same couplings, quantum spins S would have mean-field and Curie–Weiss temperatures (S + 1)/S times as large as these classical ones.", "The remaining notes are on the crystal's structure and ground state.", "r²SCAN can choose the wrong magnetic order, or give one to a crystal that really has none."], "caution": "The crystal's structure or ground state is in some doubt; see the notes after the results.", "structure": {"cell": {"a": 5.386, "c": 15.183}, "sites": [["Ba", "3a", 0, 0, 0], ["Rh", "3b", 0, 0, 0.5], ["F", "18f", 0.015, 0.4304, 0.092]], "relaxed_in": "r²SCAN", "starting_structure": "a calculated one from the Alexandria database"}, "values": {"curie_temperature_K": 1.3, "mean_field_temperature_K": 1.7, "curie_weiss_temperature_K": 1.7, "model_keeps_the_order": true, "magnon_bandwidth_meV": 1.6, "spin_wave_stiffness_meV_Å2": 4.3, "exchange_stiffness_pJ_per_m": 0.01, "mean_spins_with_what_they_induce_μB": {"Rh": 1.0}, "chief_couplings": [{"pair": "Rh–Rh", "distance_Å": 5.39, "neighbours": 6, "J_meV": 0.01}, {"pair": "Rh–Rh", "distance_Å": 5.94, "neighbours": 6, "J_meV": 0.06}, {"pair": "Rh–Rh", "distance_Å": 8.02, "neighbours": 6, "J_meV": 0.0}, {"pair": "Rh–Rh", "distance_Å": 9.33, "neighbours": 6, "J_meV": 0.0}]}, "ground_state": {"method": "r²SCAN", "program": "dft", "energy_above_hull_meV_per_atom": 64, "magnetic_order": "ferromagnetic", "kind_of_order_is_decided_in_this_method": false}, "notes_on_the_results": {"notes": ["They are fitted to E = −Σ J e·e over pairs of unit vectors, so a positive J favours parallel spins. There are 4 couplings, out to 9.3 Å, which take in those of longer bonds. The fit misses the energies by 0.00 meV per spin, where those energies span 0.41 meV per spin.", "All of one atom's couplings add up to: Rh +0.45 meV.", "In the model this order is stable against every small turn, so no spiral, canting or other order lies lower.", "The magnons are from linear spin-wave theory without anisotropy. Their stiffness is the geometric mean of three principal values that run from 2.8 to 11 meV Å².", "The remaining notes are on the crystal's structure and ground state.", "The crystal lies 64 meV per atom above another structure of this formula, one built by analogy with a form of BaIrF₆, in space group R-3 too but with its atoms arranged differently.", "Another structure of this formula, one from the Materials Project in space group R-3m, lies 59 meV per atom below the crystal.", "The magnetic order is undecided, since the lowest states are too close to rank with confidence.", "The gap depends on the order: in r²SCAN and on the same k-points, another state, with opposed spins and no net moment, has a gap that is 0.16 eV wider.", "Without a U, the gap in r²SCAN of a compound with moments on an open d shell can be several times too narrow.", "The ground state leaves out spin–orbit coupling, which is strong on Rh, and can change or remove the moments, and with them the order and any gap."]}, "run_times": {"this_property": ["r²SCAN single point, 14 runs (spin-polarised): from 5 s (16 atoms, 98 k-points) to 31 s (32 atoms, 48 k-points) on 16 vCPUs (AMD EPYC), summing to 4.5 min.", "UppASD, classical Heisenberg Monte Carlo temperature scan with the model's ground state and spin waves (1 spin and 12 couplings per cell, supercells of some thousands of spins): 20 s on 16 vCPUs (Intel Xeon).", "Together these used 77 vCPU-minutes."]}}